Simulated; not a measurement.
{"formula": "C10H11N3O", "space_group": "Cc", "property": "orbital make-up of the electronic states", "method": {"name": "r²SCAN+rVV10, with Löwdin's projections of the states", "program": "our DFT code", "known_error": "In our tests on 61 crystals, our DFT code and VASP agreed within 0.05 eV on a centre and 1 point on a share nine times in ten, but another choice of orbitals often changes a share by 10 to 60% of itself, and typically moves a centre by 0.1 eV, or by 0.3 for an early metal's d and 0.7 for a metal's p."}, "notes": ["Our DFT code projects the states on free atoms' orbitals, made orthogonal by Löwdin's method, and our own script averages over energy, so counts and shares are approximate.", "A shell's centre is the mean energy of the middle 80% of its filled states, over all its element's atoms, and its marks are the means around their 10% and 90% points. Its count includes its share of the bonds, so a formally empty shell has one too.", "Energies are from the valence-band top, and states are counted down to −12 eV. A shell may have gaps between its marks, so its centre is a mean and needn't be a level. Weight in a distant band can pull a mark far out, and the centre too.", "The shares of the highest filled and the lowest empty state are means over any states that are degenerate with them. Those within 0.3 eV can differ, since a flatter band nearby can outweigh that state.", "The rest of the states lies in shells that aren't named, such as most elements' outer s, or in no orbital, as between the atoms.", "The remaining notes are on the crystal's structure and ground state.", "In a crystal of molecules, the gap in r²SCAN+rVV10 was typically 35 to 45% narrower than by G₀W₀ in our tests."], "caution": "Some of these results are doubtful; see the notes after them.", "values": {"filled_shells": {"C 2p": {"electrons_per_atom": 2.8, "centre_eV": -5.18, "lower_mark_eV": -9.7, "upper_mark_eV": -1.6}, "H 1s": {"electrons_per_atom": 0.7, "centre_eV": -5.96, "lower_mark_eV": -10.1, "upper_mark_eV": -2.9}, "O 2p": {"electrons_per_atom": 4.7, "centre_eV": -3.21, "lower_mark_eV": -6.6, "upper_mark_eV": -0.8}, "N 2p": {"electrons_per_atom": 3.5, "centre_eV": -4.82, "lower_mark_eV": -10.4, "upper_mark_eV": -0.8}}, "shares_within_0.3_eV_of_the_valence_band_top_percent": {"C 2p": 46, "N 2p": 37, "O 2p": 12, "H 1s": 3, "the rest": 1}, "shares_within_0.3_eV_of_the_conduction_band_bottom_percent": {"C 2p": 66, "N 2p": 20, "O 2p": 9, "H 1s": 1, "the rest": 4}, "shares_of_the_highest_filled_state_percent": {"C 2p": 44, "N 2p": 42, "O 2p": 11, "H 1s": 2, "the rest": 1}, "shares_of_the_lowest_empty_state_percent": {"C 2p": 64, "N 2p": 21, "O 2p": 9, "H 1s": 2, "the rest": 4}}, "structure": {"cell": {"a": 8.799, "b": 12.635, "c": 8.866, "beta": 109.35}, "sites": [["C", "4a", 0, 0.0027, 0], ["C", "4a", 0.0105, 0.4071, 0.3796], ["C", "4a", 0.0986, 0.3822, 0.531], ["C", "4a", 0.1037, 0.0965, 0.067], ["C", "4a", 0.1395, 0.1736, 0.9715], ["C", "4a", 0.1714, 0.106, 0.2323], ["C", "4a", 0.2005, 0.4602, 0.6328], ["C", "4a", 0.2361, 0.2583, 0.0454], ["C", "4a", 0.262, 0.1951, 0.2948], ["C", "4a", 0.4115, 0.1675, 0.7577], ["H", "4a", 0.0157, 0.4884, 0.3408], ["H", "4a", 0.0986, 0.3023, 0.5766], ["H", "4a", 0.0957, 0.1681, 0.8423], ["H", "4a", 0.1503, 0.0456, 0.3094], ["H", "4a", 0.1988, 0.4605, 0.083], ["H", "4a", 0.2701, 0.3184, 0.9749], ["H", "4a", 0.31, 0.2074, 0.4231], ["H", "4a", 0.2888, 0.1374, 0.7017], ["H", "4a", 0.3731, 0.4062, 0.3005], ["H", "4a", 0.4069, 0.2464, 0.8059], ["H", "4a", 0.4637, 0.1746, 0.6615], ["O", "4a", 0.0167, 0.0815, 0.5733], ["N", "4a", 0.2934, 0.2709, 0.2041], ["N", "4a", 0.2951, 0.4378, 0.7751], ["N", "4a", 0.3895, 0.4806, 0.3534]], "relaxed_in": "r²SCAN+rVV10", "starting_structure": "a measured one from the Crystallography Open Database"}, "ground_state": {"method": "r²SCAN+rVV10", "program": "our DFT code", "energy_above_hull_meV_per_atom": 244, "magnetic_order": "none"}, "notes_on_the_results": {"notes": ["What a shell has below the lowest energy that is counted, as in the 2s bands of N, O and F, is left out, so its count can be short. That limit may run through a band here, so the marks and centres of H 1s and N 2p may depend on it.", "The remaining notes are on the crystal's structure and ground state.", "Its volume ends 9% smaller and its cell's a ends 8% shorter than in the measured structure from which it began. The calculation leaves out thermal and zero-point expansion."]}, "run_times": {"this_property": ["Our DFT code, r²SCAN+rVV10 single point with density of states (50 atoms, 48 k-points, 448-point k-mesh for the density of states): 2.5 min on 16 vCPUs (AMD EPYC)."]}}